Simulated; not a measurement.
{"formula": "In2ThBr6", "space_group": "C2/c", "property": "large polarons", "method": {"name": "r²SCAN+rVV10, by Fröhlich's model and Feynman's solution of it, from the band masses, the Born charges and the vibrations at Γ, with the response to a field in r²SCAN", "program": "dft", "known_error": "In our tests on six simple semiconductors and halides, the electrons' coupling lay within 20% of the value that follows from measurements in five (listed by Devreese, arXiv:cond-mat/0004497) and was half of it in CuCl (whose measured phonon we took from memory), and holes, edges of d or f bands and compounds of Pb, Bi or Po weren't tested."}, "notes": ["Spin–orbit coupling is left out. Where an edge is made of the levels of In or Th or Br, other than s levels, it can change that carrier's mass severalfold, and the other values change with the mass.", "Masses are in electron masses, at the polar phonons' energy from each band edge, and α is the Fröhlich coupling. The model leaves out short-range forces, which can trap a carrier whatever its α.", "Here k is in the reciprocal vectors of the cell that is given.", "The remaining notes are on the crystal's structure and ground state.", "The gap of a halide in r²SCAN+rVV10 is typically 25 to 35% too narrow, by our tests."], "caution": "Some of these results are doubtful; see the notes after them.", "structure": {"cell": {"a": 8.81, "b": 14.362, "c": 9.014, "beta": 92.97}, "sites": [["In", "8f", 0.0038, 0.1522, 0.0067], ["Th", "4e", 0, 0.441, 0.25], ["Br", "8f", 0.037, 0.3832, 0.9437], ["Br", "8f", 0.1931, 0.0077, 0.2753], ["Br", "8f", 0.2023, 0.2745, 0.2858]], "relaxed_in": "r²SCAN+rVV10", "starting_structure": "a calculated one from the Materials Project"}, "values": {"electron_frohlich_coupling": null, "electron_polaron_binding_meV": null, "electron_polaron_mass_m_e": null, "hole_frohlich_coupling": null, "hole_polaron_binding_meV": null, "hole_polaron_mass_m_e": null, "mean_longitudinal_polar_phonon_meV": null}, "ground_state": {"method": "r²SCAN+rVV10", "program": "dft", "energy_above_hull_meV_per_atom": 0, "magnetic_order": "none"}, "notes_on_the_results": {"notes": ["A polar vibration is so soft that the coupling depends on small errors in the forces. The lowest polar one lies at 11 cm⁻¹, and its kinetic energy is 75% In and 20% Br. Adding (2.5 meV)² to the square of each vibration's energy changes the coupling by more than our limit of 8%.", "ε∞ is 4.99 and ε₀ is too large to be sure of, and 1/ε∞ − 1/ε₀, as a mean over directions, is 0.183. The longitudinal polar modes that screen most lie between 5 and 23 meV. One mean stands for them only roughly. Of all this, only ε∞ counts as a value.", "Electrons, at the zone-boundary point k = (0, 1, 0): the conductivity mass is 1.3, and α uses ⟨√m⟩² = 1.4. Summed over the polar modes, α is 7.65, and with a mean phonon of 12 meV the length √(ħ/2mω) is 15.1 Å. The polaron is bound by 110 meV, and its mass is 42. The polaron's binding and mass are unsure, since so strongly coupled a carrier may well trap itself and hop, which a large polaron's model doesn't describe. Another valley at a point near k = (0.38, 0, −0.01), 0.10 eV further from the gap, is left out. None of these numbers for the electrons counts as a value, since they rest on that soft vibration.", "Holes, at a point near k = (0.53, 0, −0.22): the conductivity mass is 1.9, and α uses ⟨√m⟩² = 2.0. Summed over the polar modes, α is 9.00, and with a mean phonon of 12 meV the length √(ħ/2mω) is 12.7 Å. The polaron is bound by 139 meV, and its mass is 190. The polaron's binding and mass are unsure, since so strongly coupled a carrier may well trap itself and hop, which a large polaron's model doesn't describe. None of these numbers for the holes counts as a value, since they rest on that soft vibration, and since in r²SCAN+rVV10 another valley at Γ, or a flat stretch of the band, lies within 0.05 eV of their edge, and the model leaves that out.", "The lowest vibration at Γ, at 11 cm⁻¹, is too near zero to tell whether the crystal would distort.", "The remaining notes are on the crystal's structure and ground state.", "Learned potentials relaxed some other structures of this formula and put them higher, and DFT didn't calculate them, so one may still be lower."]}, "run_times": {"this_property": ["r²SCAN+rVV10 finite-difference Γ-point phonons with their ground state (18 atoms, 36 k-points): 5.5 min on 16 vCPUs (Intel Xeon).", "r²SCAN DFPT permittivity and Born charges with their ground state (18 atoms, 36 k-points, further k-points of its own for the field's response): 31 s on 16 vCPUs (AMD EPYC).", "r²SCAN+rVV10 single point with band energies, 4 runs (18 atoms, 16 k-points): from 7 s (bands at 11 k-points) to 33 s (bands at 197 k-points) on 16 vCPUs (Intel Xeon), summing to 79 s.", "r²SCAN+rVV10 single point with band energies, 4 runs (18 atoms, 16 k-points): from 17 s (bands at 1 k-point) to 25 s (bands at 5 k-points) on 4 vCPUs (Intel Xeon), summing to 83 s.", "Together these used 2.1 vCPU-hours."]}}